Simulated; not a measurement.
{"formula": "AcPaMo2O8", "space_group": "I-4", "property": "Bader charges", "method": {"name": "r²SCAN+U (U = 2.7 eV on Mo), with Bader's analysis of the density", "program": "our DFT code", "known_error": "In our tests on over 100 crystals, our DFT code's and VASP's mean charges of an element differed by 0.01 e in the median, and by about 0.3 e at most, in perchlorates, where our DFT code's match a calculation with all the electrons."}, "notes": ["A Bader charge is not an oxidation state: in a salt it's usually smaller, and in an alloy it also counts how the atoms share the space.", "Our own script averages the atoms' charges, and gives any maximum of the density on a bond between two like atoms of a non-metal or metalloid to those atoms.", "The values leave out spin–orbit coupling.", "The remaining notes are on the crystal's structure and ground state.", "Few compounds of Pa have been made, so a missing competing phase is likelier than usual.", "The gap in r²SCAN+U may be too narrow, but a U on Mo or W can also open a gap in a crystal that is really a metal.", "r²SCAN+U can choose the wrong magnetic order, or give one to a crystal that really has none."], "structure": {"cell": {"a": 5.342, "c": 11.285}, "sites": [["Ac", "2a", 0, 0, 0], ["Pa", "2c", 0, 0.5, 0.25], ["Mo", "2b", 0, 0, 0.5], ["Mo", "2d", 0, 0.5, 0.75], ["O", "8g", 0.1663, 0.2499, 0.4004], ["O", "8g", 0.2014, 0.7455, 0.8348]], "relaxed_in": "r²SCAN+U (U = 2.7 eV on Mo)", "starting_structure": "a calculated one from the Alexandria database"}, "values": {"mean_charges_e": {"Ac": 2.32, "Pa": 3.01, "Mo": 2.3, "O": -1.24}, "mean_basin_volumes_Å3": {"Ac": 19.3, "Pa": 15.2, "Mo": 12.0, "O": 12.8}}, "ground_state": {"method": "r²SCAN+U", "program": "our DFT code", "energy_above_hull_meV_per_atom": 167, "magnetic_order": "ferromagnetic"}, "run_times": {"this_property": ["Our DFT code, r²SCAN+U single point with Bader charges (12 atoms, 256 k-points, spin-polarised): 2.2 min on 4 vCPUs (Intel Xeon)."]}}